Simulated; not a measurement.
{"fragment": "Hf(HF)(NH)F2", "formula": "HfH2NF3", "face": "HfN(100)", "about": "Part of a network of reactions for the thermal atomic layer deposition of HfN on itself. The slab was cut from the crystal at rev-vdW-DF2's lattice (a = 4.529 Å), and is 6.9 Å thick, with its lowest 50% of atoms held and Hf and N outermost. In rev-vdW-DF2 it had the lowest surface energy of 6 endings with the film's own formula, of 6 low-index faces that aren't polar, each in its smallest cell. In rev-vdW-DF2's tests of this slab with Cl, CO and an adatom, a finer k-mesh than the energies' moved an energy of adsorption by up to 0.02 eV (1.1%), a wider cell (where the site was the same) by 0.01 eV (0.6%), and more held layers by 0.07 eV (3.0%), where the percentages are of those energies' mean size. Its low work function can bring the program's warning of density in the vacuum, but 7.5 Å more vacuum moved the energies of NH₃, NH₂ and Br by at most 0.001 eV (0.1% of their binding). Vibrations are taken on a rigid slab, so by the reduced mass the stretch of a bond to one of its N, other than H's, can be a quarter or more too low.", "method": "Plane-wave PAW DFT. rev-vdW-DF2 made the structures and vibrations, from starts that learned potentials proposed, and r²SCAN+rVV10, optB88-vdW and RPBE are single points on those structures. optB88-vdW is close kin to rev-vdW-DF2, so their agreement shows little, and RPBE has no dispersion, so it binds large fragments too weakly. A star marks what is adsorbed. Each fragment is alone in its cell on a clean face, where a film that grows is crowded and rough. Energies are electronic, with no zero-point energy unless they say so. The slab is Hf40N40, with its lowest 40 atoms held, in a cell of 1.03 nm² by 25 Å, with a dipole correction. Its k-mesh is 2×2 shifted for structures and 3×3 for energies, which are extrapolated from a Gaussian smearing of 0.2 eV. Each energy had a search for lower electronic states. rev-vdW-DF2's also tested for a magnet, and the other methods have spin only where it found one. Free molecules and solids were relaxed in rev-vdW-DF2 too, in cells and meshes of their own, and each method has one cutoff for them and the slab. Atoms count as bonded within 1.22 times the sum of their covalent radii plus 0.1 Å, and hollows of different stacking aren't told apart. Wavenumbers are with the slab held still, so by the reduced mass the stretch of a bond to one of its atoms is too low, by up to about half where that atom is much the lighter.", "search": "The learned potential PET-MAD relaxed 112 starts, which were made by docking it at random sites. It then tried 96 changes to the lowest. Another learned potential relaxed 144 more starts. DFT relaxed 6 of the proposed structures.", "known_errors": ["Against 9 binding energies of H, O and small molecules on Ru, Rh and Ir, derived from measurements, the mean absolute error was 0.33 eV (29% of the mean size) in rev-vdW-DF2, 0.49 (43%) in r²SCAN+rVV10, 0.33 (29%) in optB88-vdW and 0.29 (25%) in RPBE. In rev-vdW-DF2, all of them were too strong. RPBE's error is mostly that of NH₃ and two alkanes, which it binds too weakly or not at all. In rev-vdW-DF2, 7 differences between them of over 0.2 eV (0.61 on average) were 25% off, and 100% had the right sign. So rev-vdW-DF2 missed our pass mark (0.2 eV and 25%, with differences under 50% off and 85% right in sign). Trends between faces are barely tested. No measured case had a halogen, a precursor or a large ligand, or was on Mo or a compound.", "In all 26 whole reactions that were checked against tabulated enthalpies (of metal halides, carbonyls and RuO₄), all four methods put the way from the gaseous precursor to the film too far uphill, by a mean 1.6 to 1.9 eV a molecule (47% to 57% of the mean size). Their spread doesn't show this error, and how it's shared among the steps is unknown.", "A random 75 early fragments were searched again, about three times as hard and from another seed. In rev-vdW-DF2 that found a state over 0.1 eV lower (3% of a mean formation energy) in 6 of them, by at most 0.8 eV. The larger ones among them had had about 50 to 65 starts on PET-MAD, where later ones have 112."], "first_starts_that_became_something_else_on_PET-MAD": {"Hf(NH)F3* + H*": 58, "Hf(NH2)F3*": 24, "Hf(NH)F2* + HF*": 6, "HfH(NH)F3*": 6, "others": 1}, "formation_energy_eV": {"reaction": "Hf(solid) + 3 HF(g) + NH3(g) → Hf(HF)(NH)F2* + 2 H2(g)", "rev-vdW-DF2": -6.16, "r²SCAN+rVV10": -7.01, "optB88-vdW": -6.65, "RPBE": -4.86, "range": "2.15 eV, 35% of their mean size (0.85 eV without RPBE)", "signs": "agree"}, "in_rev-vdW-DF2": {"bonded": "Hf to 4 Hf and 1 N; F to 1 Hf (×2); N to 1 Hf", "bonds_to_the_slab_Å": {"Hf1–N(s)": [2.09], "Hf1–Hf(s)": [3.08, 3.08, 3.24, 3.33], "F4–Hf(s)": [2.16], "F5–Hf(s)": [2.18], "N6–Hf(s)": [2.17]}, "own_bonds_Å": {"Hf1–F2": 2.39, "F2–H3": 0.97, "Hf1–F4": 2.17, "Hf1–F5": 2.31, "Hf1–N6": 1.96, "N6–H7": 1.02}, "bader_charge_e": -0.86, "bader_charges_e": {"Hf1": 1.86, "F2": -0.74, "H3": 0.72, "F4": -0.79, "F5": -0.79, "N6": -1.47, "H7": 0.35}, "work_function_eV": {"clean": 2.87, "with_it": 3.31}, "d_band_centre_of_the_bonded_atoms_when_clean_eV": 1.44, "moment_of_the_cell_μB": 0.32, "largest_move_of_a_slab_atom_Å": 0.23, "wavenumbers_cm-1": "67 79 96 113 140 152 157 186 191 268 302 354 371 411 457 588 654 676 888 3169 3438", "poses_and_their_eV_above_it_on_the_structures_mesh": [["Hf to 4 Hf and 1 N; F to 1 Hf (×2); N to 1 Hf", 0.0], ["Hf to 4 Hf and 1 N; F to 1 Hf; N to 1 Hf", 0.3]], "structure_Å": "Hf1 0.00 0.00 2.12; F2 0.82 -0.82 4.21; H3 1.54 -1.18 3.65; F4 -0.78 -2.03 2.12; F5 1.96 -1.23 2.11; N6 0.97 1.71 2.21; H7 1.47 2.35 2.82; Hf(s) -2.00 0.92 -0.04; Hf(s) -0.94 -2.23 -0.03; Hf(s) 1.16 1.97 0.07; Hf(s) 2.23 -1.20 -0.05; N(s) 0.14 -0.14 0.05"}, "doubts": ["Some of these results are doubtful; see the notes after them."], "notes_on_the_results": {"doubts": ["In DFT 3 of its 6 starts didn't stay whole, and the lowest of those became Hf(NH)F2* + HF*, so this minimum may be a high and short-lived one, whose energy is no guide to how strongly the face binds it."]}, "run_times": ["a search for a fragment's poses with the learned potential PET-MAD (87 atoms): 726 s on 16 vCPUs (Intel Xeon).", "relaxations with a learned potential, and not DFT (87 atoms): 35 s on one shared H100.", "rev-vdW-DF2 relaxation of a slab, 7 runs (80 to 87 atoms): 41 to 839 s each on 16 vCPUs (AMD EPYC, Intel Xeon).", "rev-vdW-DF2 single point on a slab, with a search for lower electronic states, 3 runs (80 to 87 atoms): 50 to 948 s each on 16 vCPUs (AMD EPYC, Intel Xeon).", "r²SCAN+rVV10 single point on a slab, with a search for lower electronic states, 2 runs (80 to 87 atoms): 185 to 1,473 s each on 16 vCPUs (AMD EPYC).", "optB88-vdW single point on a slab, with a search for lower electronic states, 2 runs (80 to 87 atoms): 68 to 1,081 s each on 16 vCPUs (AMD EPYC).", "RPBE single point on a slab, with a search for lower electronic states, 2 runs (80 to 87 atoms): 60 to 614 s each on 16 vCPUs (AMD EPYC).", "rev-vdW-DF2 force constants of an adsorbate by finite differences in the DFT code, 2 runs (87 atoms): 1,344 to 2,296 s each on 16 vCPUs (Intel Xeon)."]}